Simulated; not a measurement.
{"formula": "TlSmMo2O8", "space_group": "P4/nnc", "property": "orbital make-up of the electronic states", "method": {"name": "r²SCAN, with Löwdin's projections of the states", "program": "our DFT code", "known_error": "In our tests on 61 crystals, our DFT code and VASP agreed within 0.05 eV on a centre and 1 point on a share nine times in ten, but another choice of orbitals often changes a share by 10 to 60% of itself, and typically moves a centre by 0.1 eV, or by 0.3 for an early metal's d and 0.7 for a metal's p."}, "notes": ["Our DFT code projects the states on free atoms' orbitals, made orthogonal by Löwdin's method, and our own script averages over energy, so counts and shares are approximate.", "A shell's centre is the mean energy of the middle 80% of its filled states, over all its element's atoms, and its marks are the means around their 10% and 90% points. Its count includes its share of the bonds, so a formally empty shell has one too.", "What a shell has below the lowest energy that is counted, as in the 2s bands of N, O and F, is left out, so its count can be short.", "Energies are from the valence-band top, and states are counted down to −12 eV, or −17 for Tl 6s. A shell may have gaps between its marks, so its centre is a mean and needn't be a level. Weight in a distant band can pull a mark far out, and the centre too.", "The shares of the highest filled and the lowest empty state are means over any states that are degenerate with them. Those within 0.3 eV can differ, since a flatter band nearby can outweigh that state.", "The rest of the states lies in shells that aren't named, such as most elements' outer s, or in no orbital, as between the atoms. Most metals' empty p shells aren't projected on, so their neighbours' counts and shares take in part of that weight.", "The d shell of Sm is wide enough to take in part of the neighbours' states, so its weight in the filled states can be too high.", "These states are calculated without spin–orbit coupling, which would split Tl 6p.", "The remaining notes are on the crystal's structure and ground state.", "Sm is calculated as trivalent, with its 4f electrons held in the core, so their moment and levels are left out. Its PAW file is pslibrary's, regenerated with an added f projector that was set by agreement with VASP.", "Sm's empty 4f level may really lie below the conduction band, and narrow the gap.", "The gap in r²SCAN is usually too narrow, unless a real 4f level lies inside it.", "The ground state's values with spin–orbit coupling are our DFT code's without it, plus the changes that VASP finds in r²SCAN, since our DFT code can't add it with our PAW files that hold 4f electrons in the core."], "values": {"filled_shells": {"Tl 6s": {"electrons_per_atom": 1.9, "centre_eV": -2.42, "lower_mark_eV": -4.8, "upper_mark_eV": -0.2}, "Tl 6p": {"electrons_per_atom": 0.4, "centre_eV": -2.61, "lower_mark_eV": -4.4, "upper_mark_eV": -1.0}, "Sm 5d": {"electrons_per_atom": 1.1, "centre_eV": -3.1, "lower_mark_eV": -4.6, "upper_mark_eV": -1.1}, "Mo 4d": {"electrons_per_atom": 3.4, "centre_eV": -3.87, "lower_mark_eV": -4.6, "upper_mark_eV": -2.8}, "O 2p": {"electrons_per_atom": 4.7, "centre_eV": -2.15, "lower_mark_eV": -4.3, "upper_mark_eV": -0.6}}, "shares_within_0.3_eV_of_the_valence_band_top_percent": {"O 2p": 79, "Tl 6s": 17, "Mo 4d": 1, "the rest": 2}, "shares_within_0.3_eV_of_the_conduction_band_bottom_percent": {"Mo 4d": 54, "O 2p": 27, "Tl 6p": 9, "Sm 5d": 6, "the rest": 5}, "shares_of_the_highest_filled_state_percent": {"O 2p": 70, "Tl 6s": 28, "the rest": 1}, "shares_of_the_lowest_empty_state_percent": {"Mo 4d": 52, "O 2p": 21, "Tl 6p": 17, "Sm 5d": 5, "the rest": 5}}, "structure": {"origin_choice": 2, "cell": {"a": 6.256, "c": 9.491}, "sites": [["Tl", "2a", 0.25, 0.25, 0.25], ["Sm", "2b", 0.25, 0.25, 0.75], ["Mo", "4d", 0.25, 0.75, 0], ["O", "16k", 0.0541, 0.636, 0.1116]], "relaxed_in": "r²SCAN", "starting_structure": "a calculated one from the Materials Project"}, "ground_state": {"method": "r²SCAN", "program": "our DFT code", "energy_above_hull_meV_per_atom": 0, "magnetic_order_without_4f_moments": "none"}, "run_times": {"this_property": ["Our DFT code, r²SCAN single point with density of states (24 atoms, 48 k-points, 486-point k-mesh for the density of states): 21 s on 16 vCPUs (AMD EPYC)."]}}